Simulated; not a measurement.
{"formula": "K2TeCl6", "space_group": "P2_1/c", "property": "electronic permittivity and Born charges", "method": {"name": "HSE06 perturbation theory, with the ions held, on the structure from r²SCAN+rVV10", "program": "dft", "known_error": "In our tests of HSE06 on 19 crystals without moments, the electronic permittivity was typically 2% from the measured one, and at worst 35% too low."}, "notes": ["The indices and the reflectance, at normal incidence, hold well below the gap and above the vibrations, and the polarisability is by Clausius and Mossotti's relation. A single permittivity is a mean over directions, and the single index and the reflectance follow from the mean electronic permittivity. The principal indices are listed lowest first, and the birefringence is their spread.", "Tensors have x along a and y in the plane of a and b, and a Born tensor is that of the atom at its site's listed position, with a row for each direction of the field. An element's sites are numbered in the structure's order.", "The structure's stability wasn't tested in HSE06.", "The values leave out spin–orbit coupling.", "The remaining notes are on the crystal's structure and ground state.", "The gap of a halide in r²SCAN+rVV10 is typically 25 to 35% too narrow, by our tests.", "With spin–orbit coupling a gap in r²SCAN+rVV10 is usually too narrow, so it needn't be nearer the real one than the gap without."], "caution": "Some of these results are doubtful; see the notes after them.", "structure": {"cell": {"a": 6.997, "b": 7.328, "c": 12.099, "beta": 124.46}, "sites": [["K", "4e", 0.2713, 0.0683, 0.7505], ["Te", "2a", 0, 0, 0], ["Cl", "4e", 0.1769, 0.0079, 0.2507], ["Cl", "4e", 0.229, 0.7095, 0.0335], ["Cl", "4e", 0.3353, 0.1957, 0.0387]], "relaxed_in": "r²SCAN+rVV10", "starting_structure": "a calculated one from the Materials Cloud three-dimensional crystals database, as copied in the data set Massive Atomic Diversity"}, "values": {"electronic_permittivity": 3.19, "refractive_index": 1.79, "principal_refractive_indices": [1.784, 1.784, 1.793], "birefringence": 0.009, "reflectance_below_the_gap": 0.08, "electronic_polarisability_Å3_per_formula_unit": 25.8, "electronic_permittivity_tensor": [[3.2, 0, 0.01], [0, 3.18, 0], [0.01, 0, 3.2]], "born_charges_e": [{"site": "K", "mean": 1.21, "tensor": [[1.21, -0.07, 0.09], [-0.09, 1.2, -0.09], [-0.03, -0.15, 1.23]]}, {"site": "Te", "mean": 4.66, "tensor": [[4.65, -0.09, 0.12], [0.03, 4.65, 0], [0, 0.02, 4.67]]}, {"site": "Cl1", "mean": -1.16, "tensor": [[-0.65, 0.01, 0.36], [-0.05, -0.5, -0.07], [0.44, -0.11, -2.34]]}, {"site": "Cl2", "mean": -1.2, "tensor": [[-1.05, 0.92, -0.24], [0.77, -1.95, 0.31], [-0.17, 0.21, -0.61]]}, {"site": "Cl3", "mean": -1.17, "tensor": [[-1.84, -0.79, -0.27], [-0.85, -1.06, -0.22], [-0.23, -0.15, -0.61]]}]}, "ground_state": {"method": "r²SCAN+rVV10", "program": "dft", "energy_above_hull_meV_per_atom": 0, "magnetic_order": "none"}, "notes_on_the_results": {"notes": ["Those differ slightly, which adds to the error of any difference between the runs, and can by itself fail a check.", "The field's k-mesh was a little too coarse. So HSE06's response is corrected by two thirds of the change that r²SCAN shows from that mesh to a converged one, since HSE06's electronic permittivity changed by about that share in our tests. Uncorrected, the mean electronic permittivity is 3.16."]}, "run_times": {"this_property": ["HSE06 single point (18 atoms, 6 k-points): 12 s on 16 vCPUs (AMD EPYC).", "HSE06 DFPT permittivity and Born charges with their ground state (18 atoms, 6 k-points): 13 min on 16 vCPUs (AMD EPYC).", "r²SCAN DFPT permittivity and Born charges with their ground state (18 atoms, 6 k-points): 51 s on 16 vCPUs (AMD EPYC).", "r²SCAN DFPT permittivity and Born charges with their ground state (18 atoms, 24 k-points, further k-points of its own for the field's response): 19 s on 16 vCPUs (AMD EPYC).", "Together these used 3.7 vCPU-hours."]}}